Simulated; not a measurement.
{"formula": "ZnTe", "space_group": "F-43m", "property": "relaxed structure and ground state", "method": {"name": "r²SCAN+D4", "program": "dft", "in_general": "The crystal is relaxed with density functional theory in a plane-wave PAW code, using r²SCAN+D4, with spin. That is r²SCAN, a meta-GGA functional, with the D4 correction for dispersion forces. DFT starts from a learned potential's guess (PET-MAD or PET-OMat) where that lies near the starting structure, and from the starting structure too where the guess goes far. A few collinear magnetic orders are tried wherever a moment survives, and the relaxation keeps the starting symmetry unless such an order lowers it. All this is at 0 K, for perfectly ordered crystals, without zero-point energy, spin–orbit coupling or a Hubbard U. D4 adds an attraction between pairs of atoms, whose strength goes by their elements, their numbers of neighbours and their estimated charges, and a term for triples. For many elements the pairs' strength can change abruptly with the number of neighbours, which put steps of up to 40 meV per atom in the energies of their measured crystals as we scaled the cells. Such steps turned up with Be, Na, Mg, K, Ca, Cr, Mn, Fe, Co, Ni, Rb, Sr, Tc, Ru, Pd, In, Sn, Cs, Ba, Eu, Re, Os, Tl and Pb, though seldom with some of them. Smaller ones, of up to about 7 meV per atom, also turned up with some of the other elements, most often Mo and W.", "caveats": ["Spin–orbit coupling, which is left out, may narrow this gap. In our tests on 257 tellurides, pooled over methods from PBE and r²SCAN to hybrids and G₀W₀, it took 0.2 eV off the gap in the median, and up to 0.6."]}, "structure": {"cell": {"a": 6.089}, "sites": [["Zn", "4a", 0, 0, 0], ["Te", "4c", 0.25, 0.25, 0.25]], "relaxed_in": "r²SCAN+D4", "starting_structure": "a measured one from the Crystallography Open Database", "before_relaxation": {"space_group": "F-43m", "cell": {"a": 6.079}, "sites": [["Zn", "4a", 0, 0, 0], ["Te", "4c", 0.25, 0.25, 0.25]]}}, "values": {"volume_Å3_per_atom": 28.22, "density_g_per_cm3": 5.68, "formation_energy_eV_per_atom": -0.554, "band_gap_eV": 1.85, "least_direct_gap_eV": 1.85, "magnetic_order": "none"}, "measured": ["Measured at an unlisted temperature: a = 6.089 Å (Juza et al., Zeitschrift für anorganische und allgemeine Chemie 285, 61, 1956; COD 1540181). The relaxed volume is the same.", "The calculation began from the structure of COD 1523214 (Baudour et al., Journal of Physics and Chemistry of Solids, 1989, doi:10.1016/0022-3697(89)90493-9)."], "notes_on_the_results": {"notes": ["Relaxed ZnTe: space group F-43m, 2 atoms in the primitive cell, 28.22 Å³ per atom, 5.68 g/cm³", "Neighbours: Zn has 4 Te at 2.64 Å [ZnTe₄ tetrahedron]. Te has 4 Zn at 2.64 Å.", "Formation energy: −0.554 eV per atom, from hcp Zn (space group P6_3/mmc) and trigonal Te (space group P3_121).", "Magnetism: no moments survive from a start with parallel spins.", "Band gap (r²SCAN+D4): 1.85 eV, direct, at Γ. Spin–orbit coupling, which is left out, may narrow this gap. In our tests on 257 tellurides, pooled over methods from PBE and r²SCAN to hybrids and G₀W₀, it took 0.2 eV off the gap in the median, and up to 0.6."]}, "run_times": {"this_calculation": ["r²SCAN+D4 single point, 2 runs (2 atoms): 2 s (9×9×9 k-mesh) and 3 s (6×6×6 k-mesh, spin-polarised) on 4 vCPUs (Intel Xeon).", "r²SCAN+D4 relaxation (2 atoms, 6×6×6 k-mesh, 4 steps): 4 s on 4 vCPUs (Intel Xeon).", "r²SCAN+D4 single point with band energies, 2 runs (2 atoms, 6×6×6 k-mesh): 2 s (bands at 45 k-points) and 5 s (bands at 9 k-points) on 4 vCPUs (Intel Xeon).", "Together these used 64 vCPU-seconds."]}}